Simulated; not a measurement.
{"subject": "Diffusion of one Nb adatom on θ-TaN(0001), with a full layer of NH in the places of the next N", "series": ["Adatoms on θ-TaN(0001), with a full layer of NH in the places of the next N, in which the adatom changes"], "substrate": "The cell has Ta₄₈H₁₂N₄₈ and one adatom, in 10.15 × 10.15 Å at 120°, and is 26.4 Å high. The slab was cut from the bulk crystal, with 7 atomic layers, and Ta outermost on both sides before its top was covered. The lowest 3 are held at the bulk's places. Its lattice constants are r²SCAN+rVV10's. θ-TaN has the structure of WC, and isn't the usual hexagonal phase, ε. Barrier films are mostly cubic or amorphous. The full, ordered layer is an idealised ending. The clean slab was relaxed in each semilocal method, also from one random shake, which found nothing lower by over 0.02 eV.", "method": {"rev-vdW-DF2": "Plane-wave PAW in the DFT code, with a cutoff of 510 eV (the middle of a smooth one), 3 × 3 k-points centred on Γ, Gaussian smearing of 0.15 eV extrapolated to zero, and a dipole correction. Spin is collinear, with a free moment. Each site and saddle is converged to 0.03 eV/Å on DFT's own forces, and each saddle's DFT curvature along its path is negative or nearly zero, unless a doubt says otherwise. Forces had an SCF tolerance of 1e-6 eV an atom, which is looser than the default. Each energy had the default, and the program's search for lower electronic states. In a magnetic slab that search keeps the order of the slab's moments.", "r²SCAN+rVV10": "Converged in the same way in the same cell, with a cutoff of 510 eV. Its points began at rev-vdW-DF2's, and it had no search of its own for other sites or paths.", "RPBE": "Converged in the same way in the same cell, with a cutoff of 510 eV. Its points began at rev-vdW-DF2's, and it had no search of its own for other sites or paths.", "search": "The learned potential PET-MAD-S v1.6.0 and then PET-OMAD-S v1.0.0, corrected to this case's 37 rev-vdW-DF2 points, proposed the structures. From 6 unlike places it found 2 sites and traced 3 paths between sites. Exchange with the surface's atoms isn't covered. Every energy here is DFT's, but which sites a saddle joins, and the stability of each point in other directions, rest on that corrected potential. Two uncorrected potentials also relaxed starts on and between the surface's caps, and gave no new low site.", "left_out": "The energies have no zero-point or thermal part, and no spin–orbit coupling. The cell is neutral, and the surface has no defects but those named."}, "known_errors": ["Against 87 measured barriers on flat faces, mostly of metals, r²SCAN+rVV10's median error is 26% (0.08 eV), more often too high than too low, which misses our mark of 20%. Between cases that share an adatom or a substrate and differ by over 0.1 eV, it has the right order in 169 of 186 pairs, with a mean error of 47% of the mean difference. The measurements have errors too, and those of different laboratories sometimes differ severalfold. Only 9 of them aren't on metals (Ge(001), Si(001), TiO2(110), graphene), and there the median error is 31% (0.09 eV), or 26% in PBEsol.", "Against 26 measured adsorption energies of metal atoms, nearly all on metals, r²SCAN+rVV10's median error is 26% (0.53 eV; always guessing the measured median gives 15%), and it binds too strongly in 21. That misses our mark of 10%.", "A harder search from other starts, begun on another potential, was made for 19 random cases of this sort (4 slower ones, on the less symmetric faces above all, had not ended, and may do worse). It changed 1 of 18 barriers by over 0.03 eV (+0.12 eV), and 3 more had a value in only one of the searches. Rearranged structures are only met by chance, and it met one over 0.1 eV below the usual search's lowest in 4 of those cases. In one its lowest site was 0.1 eV (3%) lower.", "Thicker or wider slabs of this sort weren't tried with an adatom."], "meanings": "An adsorption energy is from the clean slab and the free atom, and is negative where the atom binds. A barrier for hopping is the highest saddle on the lowest route that was found from the adatom's lowest site to a copy of it, less that site's energy. A structure counts as rearranged, and not as a site, if an atom of the slab has left its place, or if the adatom lies over 2 Å below where it would touch the slab from above (by covalent radii). Hydrogen isn't counted in that height, and at a site the hydrogens may have turned, and one may have left its atom, by up to 4.2 Å.", "doubts": ["Some of these results are doubtful; see the notes after them."], "energies_eV": {"barrier for hopping, in the easiest direction": {"rev-vdW-DF2": 1.961, "r²SCAN+rVV10": 2.063, "RPBE": 1.922}, "adsorption energy": {"rev-vdW-DF2": -7.261, "r²SCAN+rVV10": -6.817, "RPBE": -6.27}, "adsorption energy in the rearranged structure": {"rev-vdW-DF2": -7.306}}, "agreement_between_methods": ["The barrier for hopping spans 0.141 eV among these 3 methods, or 7% of their mean size.", "The adsorption energy spans 0.991 eV among these 3 methods, or 15% of their mean size.", "They agree on the sign of each energy that more than one of them gives."], "rates_per_second": {"about": "At 25, 100, 250 and 400 °C, for crossing one copy of that saddle from the site that its barrier counts from, by transition-state theory with no tunnelling or recrossing. The prefactors haven't been checked against measurements, and an error of 0.1 eV in a barrier changes a rate 49-fold at 25 °C and 5.6-fold at 400 °C.", "hopping, in the easiest direction": {"prefactor": "6.2e12, 7.8e12, 1.1e13, 1.4e13 (assumed to be kT/h, so these rates may be tenfold off or more)", "rev-vdW-DF2": "4.4e-21, 2.5e-14, 1.4e-6, 2.9e-2", "r²SCAN+rVV10": "8.3e-23, 1.1e-15, 1.5e-7, 5.0e-3", "RPBE": "2.0e-20, 8.6e-14, 3.3e-6, 5.7e-2", "fastest_over_slowest": "2.4e2, 80, 23, 11"}}, "routes_in_rev-vdW-DF2": {"barrier for hopping, in the easiest direction": "Routes of this height span the whole plane. On the corrected potential one of them has 3 moves, of 0.3, 1.5 and 1.5 Å, and advances by (2.5, -1.5) Å."}, "sites_and_saddles_in_rev-vdW-DF2": {"lowest site": {"nearest_neighbours_A": "1 H at 1.87, 1 N at 1.87, 2 N at 2.02, 2 H at 2.59, 1 Ta at 2.87, 1 Ta at 2.88, 1 Ta at 3.02", "height_over_the_clean_slab's_outermost_atom_A": 0.1, "most_displaced_atom_of_the_slab": "H, by 2.31 Å, with its neighbours 1 Nb at 1.87 Å", "adatom's_Bader_charge_e": 1.92, "adatom's_Hirshfeld_moment_muB": 0.0, "change_in_the_work_function_eV": 0.3, "atoms_around_the_adatom_A": "Nb 0.00 0.00 0.00; H -0.13 0.22 1.85; N -0.78 1.35 -1.04; N -0.75 -1.61 -0.95; N 1.77 -0.16 -0.95; H -1.17 -2.30 -0.29; H 2.58 -0.14 -0.29; Ta -1.62 -0.17 -2.37; Ta 0.96 1.32 -2.37; Ta 0.95 -1.65 -2.34; H -3.32 -0.15 -0.09; H 1.79 2.81 -0.09; N -3.30 -0.16 -1.11; N 1.79 2.78 -1.11; H 1.81 -3.14 -0.08; N 1.80 -3.11 -1.10; Ta -1.59 2.76 -2.35; N -0.74 1.29 -3.85"}, "saddle of the hop": {"energy_over_the_lowest_site_eV": 1.961, "nearest_neighbours_A": "1 H at 1.84, 1 N at 1.84, 1 N at 2.02, 1 N at 2.31, 1 H at 2.54, 1 H at 2.66, 1 Ta at 2.66", "height_over_the_clean_slab's_outermost_atom_A": 0.25, "most_displaced_atom_of_the_slab": "H, by 2.44 Å, with its neighbours 1 Nb at 1.84 Å", "adatom's_Bader_charge_e": 1.84, "adatom's_Hirshfeld_moment_muB": 0.0, "change_in_the_work_function_eV": 0.13, "adatom's_rough_share_of_the_motion_along_the_path": 0.45, "atoms_around_the_adatom_A": "Nb 0.00 0.00 0.00; H -0.95 0.24 1.56; N 0.21 1.34 -1.25; N 0.29 -1.65 -1.12; N -2.04 -0.11 -1.08; H -0.09 -2.47 -0.57; H -2.55 -0.66 -0.37; Ta -0.54 -0.23 -2.60; N 2.84 -0.20 -1.19; H 3.08 -0.22 -0.20; Ta 2.01 1.25 -2.49; H -2.20 2.74 -0.25; Ta 2.01 -1.66 -2.49; N -2.23 2.76 -1.27; Ta -0.54 2.76 -2.53; H -2.28 -3.21 -0.24; H 2.86 2.74 -0.24; N -2.23 -3.13 -1.26; Ta -0.55 -3.15 -2.53; Ta -3.06 1.27 -2.48; N 2.85 2.74 -1.26; H 0.28 4.18 -0.26"}, "other site 1": {"energy_over_the_lowest_site_eV": 1.856, "nearest_neighbours_A": "1 N at 1.84, 1 H at 1.88, 2 N at 2.05, 2 H at 2.57, 1 Ta at 2.70", "height_over_the_clean_slab's_outermost_atom_A": 0.34, "most_displaced_atom_of_the_slab": "H, by 2.35 Å, with its neighbours 1 Nb at 1.88 Å", "adatom's_Bader_charge_e": 1.99, "adatom's_Hirshfeld_moment_muB": 0.0, "change_in_the_work_function_eV": 0.37, "atoms_around_the_adatom_A": "Nb 0.00 0.00 0.00; N 0.68 1.18 -1.23; H 0.24 0.42 1.81; N -1.73 -0.13 -1.10; N 0.75 -1.57 -1.10; H -2.36 -0.82 -0.60; H 0.47 -2.45 -0.60; Ta -0.16 -0.28 -2.69; H -1.87 2.74 -0.33; H 3.31 -0.25 -0.33; N -1.84 2.71 -1.35; N 3.26 -0.24 -1.35; Ta -0.15 2.68 -2.59; Ta 2.39 1.21 -2.59; H -1.90 -3.29 -0.32; N -1.83 -3.17 -1.34; Ta -2.67 1.23 -2.58; Ta 2.40 -1.70 -2.58; Ta -2.67 -1.72 -2.61; Ta -0.15 -3.18 -2.61"}, "rearranged structure": {"energy_over_the_lowest_site_eV": -0.046, "nearest_neighbours_A": "1 H at 1.84, 1 H at 1.88, 2 N at 1.94, 1 N at 2.18, 1 H at 2.37, 1 Ta at 2.87, 2 Ta at 3.02", "height_over_the_clean_slab's_outermost_atom_A": 0.15, "most_displaced_atom_of_the_slab": "H, by 2.84 Å, with its neighbours 1 Nb at 1.88 Å", "adatom's_Bader_charge_e": 2.06, "adatom's_Hirshfeld_moment_muB": 0.0, "change_in_the_work_function_eV": 1.57, "atoms_around_the_adatom_A": "Nb 0.00 0.00 0.00; H 0.54 -0.93 1.49; H -0.62 1.09 1.40; N 1.59 0.15 -1.09; N -0.93 -1.30 -1.09; N -0.95 1.64 -1.09; H -1.18 2.05 -0.17; Ta 0.75 -1.29 -2.46; Ta 0.74 1.66 -2.41; Ta -1.81 0.19 -2.41; H 1.56 -2.71 -0.16; N 1.60 -2.77 -1.18; H 1.58 3.11 -0.14; H -3.49 0.19 -0.14; N 1.59 3.13 -1.16; N -3.51 0.19 -1.16; Ta 3.24 0.19 -2.39; Ta -1.79 -2.71 -2.39"}}, "clean_surface": {"work_function_eV": {"rev-vdW-DF2": 3.18, "r²SCAN+rVV10": 2.89, "RPBE": 2.87}, "top_layer's_d_band_centre_from_the_Fermi_level_eV": {"rev-vdW-DF2": {"Ta": 2.07}}, "largest_Hirshfeld_moment_of_an_atom_muB": {"rev-vdW-DF2": 0.0, "r²SCAN+rVV10": 0.32, "RPBE": 0.0}}, "free_atom": {"moment_muB": {"rev-vdW-DF2": 5.0, "r²SCAN+rVV10": 5.0, "RPBE": 5.0}, "has_fractional_occupations_in": ["rev-vdW-DF2"]}, "notes_on_the_results": {"doubts": ["The search met a structure in which the atom has gone beneath the surface, or displaced or reacted with its atoms, and which is 0.05 eV lower in rev-vdW-DF2. So any barriers are those of a metastable adatom, and the barrier to that structure, which wasn't calculated, may be lower.", "At the lowest site one N–H bond has gone from 1.02 to 3.16 Å, with that H 1.87 Å from the adatom. So the adsorption energy includes a partial or whole reaction with the surface, and a hop may break and remake such bonds. Routes on which the atom carries that H away weren't counted, and may be far easier.", "For the clean slab, the program warned in r²SCAN+rVV10 that a lower magnetic order may exist.", "For the saddle of the hop, the program warned in r²SCAN+rVV10 that it couldn't confirm the electronic state as the lowest.", "The clean slab is magnetic in r²SCAN+rVV10 (up to 0.32 μB on an atom), but not in rev-vdW-DF2 and RPBE. That magnetism may be an error of the functional, which its values then carry."]}, "run_times": ["r²SCAN+rVV10 relaxation of a clean slab (108 atoms): 7,607 s on 16 vCPUs (AMD EPYC).", "rev-vdW-DF2 relaxation of a clean slab, 2 runs (108 atoms): 105 to 492 s each on 16 vCPUs (AMD EPYC).", "search for sites and paths on the learned potential PET-MAD-S v1.6.0 (109 atoms): 987 s on 8 vCPUs (Intel Xeon).", "rev-vdW-DF2 single points that steer the search in the DFT code, 9 runs (109 atoms): 249 to 1,271 s each on 16 vCPUs (AMD EPYC, AMD EPYC 9755, Intel Xeon, Intel Xeon 6975P-C).", "search for sites and paths on the learned potential PET-OMAD-S v1.0.0, corrected to the DFT points so far, 3 runs (109 atoms): 217 to 1,057 s each on 8 vCPUs (AMD EPYC).", "rev-vdW-DF2 points that settle a minimum, and its search for lower states, in the DFT code, 3 runs (109 atoms): 993 to 1,179 s each on 16 vCPUs (AMD EPYC, Intel Xeon).", "rev-vdW-DF2 points that settle a saddle, and its search for lower states, in the DFT code (109 atoms): 3,774 s on 16 vCPUs (Intel Xeon).", "search for sites between the caps, on the learned potential PET-MAD-S v1.6.0 (109 atoms): 118 s on 16 vCPUs (AMD EPYC).", "search for sites between the caps, on the learned potential PET-OMat-S v1.0.0 (109 atoms): 72 s on 16 vCPUs (AMD EPYC).", "rev-vdW-DF2 single point of a clean slab, with the search for lower states, in the DFT code (108 atoms): 520 s on 16 vCPUs (AMD EPYC).", "rev-vdW-DF2 states of a free atom in the DFT code (1 atoms): 48 s on 8 vCPUs (AMD EPYC).", "r²SCAN+rVV10 single point of a clean slab, with the search for lower states, in the DFT code (108 atoms): 3,255 s on 16 vCPUs (AMD EPYC).", "r²SCAN+rVV10 states of a free atom in the DFT code (1 atoms): 89 s on 8 vCPUs (AMD EPYC).", "r²SCAN+rVV10 points that settle a minimum, and its search for lower states, in the DFT code (109 atoms): 2,339 s on 32 vCPUs (AMD EPYC).", "r²SCAN+rVV10 points that settle a saddle, and its search for lower states, in the DFT code (109 atoms): 5,437 s on 32 vCPUs (Intel Xeon).", "RPBE relaxation of a clean slab, 2 runs (108 atoms): 105 to 1,161 s each on 16 vCPUs (AMD EPYC).", "RPBE single point of a clean slab, with the search for lower states, in the DFT code (108 atoms): 1,010 s on 16 vCPUs (AMD EPYC).", "RPBE states of a free atom in the DFT code (1 atoms): 28 s on 8 vCPUs (AMD EPYC).", "RPBE points that settle a minimum, and its search for lower states, in the DFT code (109 atoms): 669 s on 16 vCPUs (AMD EPYC).", "RPBE points that settle a saddle, and its search for lower states, in the DFT code (109 atoms): 1,379 s on 16 vCPUs (AMD EPYC)."]}